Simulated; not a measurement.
{"formula": "Sc3Ag2In", "space_group": "P4/mmm", "property": "Bader charges", "method": {"name": "r²SCAN, with Bader's analysis of the density", "program": "our DFT code", "known_error": "In our tests on over 100 crystals, our DFT code's and VASP's mean charges of an element differed by 0.01 e in the median, and by about 0.3 e at most, in perchlorates, where our DFT code's match a calculation with all the electrons."}, "notes": ["Sites are numbered by element in the order of the structure's list, and are given only where an element's atoms differ by 0.05 e or more.", "A Bader charge is not an oxidation state: in a salt it's usually smaller, and in an alloy it also counts how the atoms share the space.", "Our own script averages the atoms' charges, and gives any maximum of the density on a bond between two like atoms of a non-metal or metalloid to those atoms.", "Electrons between the atoms, as in an electride, count as an atom's unless the density has a maximum there."], "values": {"mean_charges_e": {"Sc": 1.49, "Ag": -1.56, "In": -1.35}, "charges_of_unlike_sites_e": {"Sc1": 1.55, "Sc2": 1.46}, "mean_basin_volumes_Å3": {"Sc": 12.5, "Ag": 28.0, "In": 31.1}}, "structure": {"cell": {"a": 3.442, "c": 10.514}, "sites": [["Sc", "1a", 0, 0, 0], ["Sc", "2g", 0, 0, 0.3203], ["Ag", "2h", 0.5, 0.5, 0.1633], ["In", "1d", 0.5, 0.5, 0.5]], "relaxed_in": "r²SCAN", "starting_structure": "a calculated one from the Alexandria database"}, "ground_state": {"method": "r²SCAN", "program": "our DFT code", "energy_above_hull_meV_per_atom": 19, "magnetic_order": "none"}, "run_times": {"this_property": ["Our DFT code, r²SCAN single point with Bader charges (6 atoms, 726 k-points): 17 s on 4 vCPUs (AMD EPYC)."]}}